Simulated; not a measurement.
{"material": "amorphous SiO₂/largely crystalline HfO₂ with an oxide layer of 75% Ge and 25% Ca", "family": "dipole layers between amorphous silica and largely crystalline hafnia", "design": {"dopant": "Ge", "codopant": "Ca", "share": 25}, "added_cations_1e14_per_cm2": {"Ca": 1.81, "Ge": 5.44}, "method": "Learned potentials made this structure. NEP89 quenched the two films, and PET-MAD relaxed them, and then, with every mass set to 25 u, melted the middle of the stack at 5000 K, held it at 3200 K for 4.5 ps, cooled it to 1400 K in 9 ps and then to 100 K, and relaxed it. r²SCAN at 500 eV (PAW, Γ point, dipole correction) then relaxed it for up to 12 steps, towards 0.12 eV/Å. Atoms tagged 0 stayed where the potentials put them, and those tagged 2 moved as one body. The undoped stacks' and crystalline oxides' values were calculated beforehand in the DFT code, with the same PAW files. A threshold shift is the vacuum step of a blank, which is the same stack with a layer of HfO₂, less this stack's.", "check_against_measurements": "This method missed its check: for six elements, differences between mean shifts were 0.32 V off, where 0.25 was allowed and predicting no change gives 0.44. That supports a large change's direction, and not its size. The other quantities are unchecked. No measured shift was compared for Ca. No measured shift was compared for Ge.", "limits": "There is no silicon channel, gate metal or fixed charge, and the layer was put at the interface by hand. The potentials have no explicit long-range electrostatics. PET-MAD's energies favour large dipoles more than r²SCAN's do, so it probably exaggerates differences between layers. The slab's free faces can set its gap. The melt's height is fixed by an assumed volume for each oxide, which the added thickness mostly repeats.", "note": "This is one small glass. Its step scatters from glass to glass by 0.6 to 1.2 V, depending on the layer, so only the mean of many is a prediction. A state's shares are as the DFT code divides it among the atoms, and another division would give other shares.", "zero_of_the_shifts": "The blank only adds HfO₂ to HfO₂, which should shift nothing, yet its vacuum step lies 0.26 ± 0.05 V from that of the stack with no layer, for an unknown cause. So the zero of these shifts is unsure by about that much, and those from the blank were mostly more negative than the measured ones. This layer's mean shift is negative from the blank and positive from the stack with no layer, so the calculation doesn't show which way it moves a threshold.", "threshold_shift_of_all_cells_V": {"mean": -0.26, "standard_error": 0.087, "cells": 128, "mean_from_the_stack_with_no_layer": 0.005}, "r2SCAN": {"vacuum_step_hafnia_less_silica_eV": -2.197, "slab_gap_eV": 3.476, "highest_filled_state_shares": {"Si": 0.04, "O": 0.95, "Hf": 0.0, "Ge": 0.0, "Ca": 0.01}, "lowest_empty_state_shares": {"Si": 0.0, "O": 0.45, "Hf": 0.44, "Ge": 0.1, "Ca": 0.0}, "threshold_shift_V": 0.284, "largest_force_left_eV_per_angstrom": 0.118, "dopants": {"Ca": {"effective_coordination_number": 3.77, "oxygen_bond_angstrom": 2.319, "share_of_its_oxygens_on_Si": 0.57, "share_of_its_oxygens_on_Hf": 0.0}, "Ge": {"effective_coordination_number": 3.99, "oxygen_bond_angstrom": 1.779, "share_of_its_oxygens_on_Si": 0.05, "share_of_its_oxygens_on_Hf": 0.76}}, "Si_O_Si_bridges": 47, "oxygens_on_one_Si": 3, "O_O_bonds": 0}, "structure_from_the_learned_potentials": {"cell_angstrom": [10.5, 10.5, 29.0], "elements": "Si Si O O O O Si Si O Si Si Si O O Si O O O O O Si Si Si O Si Si O O Si Si O Si O O O O O Si Si O O O O O O O O O O O Si O Si O O O Si O O O Si O O O O O O O O Si Si O O O O O O O O Hf Hf O Hf Hf O O Hf O O Hf Hf O O O Hf O O O O O O O Hf O O Hf Hf Hf Hf O O Hf Hf O O O Hf Hf O O O O O O Hf O O Hf Hf O O O O Hf O O Hf O O O Hf O Hf O O O O Ge Ge Ge Ca Ge O O O O O O Ge O O O Ca Ge O O", "tags": "0101000101110111110101010110000011101111000110111011010110100001100110101222221122222221122112121212111111122221122122211121221212122111112211111111111111111111111111", "positions_angstrom": [[0.085, 1.847, 6.264], [1.068, 8.167, 9.294], [5.733, 1.923, 8.926], [1.379, 2.471, 11.343], [9.48, 2.924, 5.632], [9.494, 8.159, 6.203], [8.336, 3.964, 6.259], [1.186, 9.023, 12.144], [6.788, 7.422, 5.974], [3.054, 2.376, 11.237], [6.949, 1.789, 9.949], [3.797, 10.264, 12.228], [6.843, 3.628, 5.685], [3.216, 6.394, 11.351], [4.508, 7.35, 11.18], [3.497, 2.814, 12.699], [5.796, 6.601, 11.797], [1.267, 7.508, 12.704], [8.656, 5.58, 6.155], [8.193, 7.246, 12.833], [0.212, 9.227, 6.555], [0.241, 3.659, 11.28], [4.4, 2.756, 8.531], [7.155, 2.085, 13.1], [8.275, 7.118, 6.635], [8.715, 7.318, 9.772], [10.165, 9.516, 12.243], [4.267, 8.167, 5.192], [3.259, 9.254, 5.942], [3.869, 7.798, 8.31], [1.657, 8.867, 5.831], [5.261, 3.991, 5.946], [5.3, 2.482, 16.417], [8.074, 6.015, 10.526], [1.588, 9.02, 10.57], [4.216, 2.88, 5.32], [4.266, 8.767, 11.916], [6.552, 0.63, 12.603], [7.346, 6.169, 11.98], [3.603, 3.164, 9.897], [1.594, 2.156, 5.714], [10.28, 0.24, 6.067], [2.362, 7.375, 8.738], [4.779, 7.77, 9.636], [2.264, 10.08, 12.902], [8.092, 7.309, 8.256], [8.398, 1.503, 9.273], [3.497, 0.803, 11.01], [7.24, 3.168, 10.767], [3.715, 9.208, 7.513], [7.876, 3.294, 12.261], [8.377, 8.588, 10.734], [5.203, 6.975, 5.871], [7.409, 4.748, 12.776], [8.313, 3.641, 7.84], [7.592, 9.945, 12.911], [8.67, 8.791, 12.427], [0.012, 2.103, 7.865], [10.346, 7.162, 9.659], [4.516, 6.73, 7.311], [3.172, 1.799, 5.991], [5.078, 5.465, 5.246], [3.427, 1.845, 7.602], [0.935, 5.043, 11.729], [10.054, 3.682, 9.824], [3.462, 0.288, 5.435], [4.916, 3.97, 7.558], [5.028, 0.368, 13.138], [6.496, 0.654, 10.984], [9.313, 2.744, 8.733], [2.027, 6.067, 12.449], [0.502, 9.185, 8.173], [10.177, 1.06, 14.742], [4.326, 4.245, 21.995], [1.85, 2.489, 23.753], [4.659, 5.994, 23.807], [9.908, 2.487, 23.807], [1.85, 5.992, 23.754], [5.403, 0.536, 18.119], [10.017, 7.544, 15.686], [3.216, 9.491, 22.28], [7.099, 9.493, 23.751], [5.804, 7.74, 23.381], [0.552, 4.237, 23.382], [4.326, 0.742, 21.996], [1.798, 7.742, 21.794], [0.551, 7.738, 23.381], [0.382, 5.808, 15.292], [0.129, 7.609, 17.902], [0.554, 0.738, 23.383], [8.467, 9.49, 22.28], [6.228, 4.946, 17.803], [5.374, 7.709, 18.18], [9.578, 0.739, 21.995], [4.192, 2.246, 18.122], [7.049, 7.738, 21.794], [1.326, 8.364, 15.548], [1.85, 9.49, 23.753], [0.501, 9.4, 19.841], [7.1, 5.993, 23.754], [0.422, 5.951, 19.955], [2.962, 9.497, 20.113], [6.923, 4.245, 19.656], [9.16, 8.783, 14.293], [5.642, 2.619, 19.559], [1.527, 7.66, 19.709], [1.774, 4.274, 19.578], [3.215, 5.994, 22.28], [5.801, 0.74, 23.382], [4.658, 9.49, 23.807], [7.096, 2.49, 23.752], [4.212, 9.448, 18.42], [9.479, 9.346, 18.525], [9.909, 5.988, 23.805], [1.799, 4.241, 21.797], [7.809, 1.5, 17.93], [8.465, 2.488, 22.281], [8.466, 5.989, 22.28], [4.656, 2.494, 23.808], [8.213, 9.815, 20.045], [2.877, 2.436, 20.095], [8.24, 7.714, 18.558], [9.576, 4.236, 21.996], [8.175, 2.359, 20.207], [3.216, 2.493, 22.28], [7.048, 0.74, 21.796], [2.809, 0.72, 18.12], [5.801, 4.242, 23.383], [9.476, 5.946, 18.483], [7.046, 4.242, 21.797], [8.186, 5.875, 20.148], [1.799, 0.743, 21.795], [9.577, 7.74, 21.993], [6.677, 7.654, 19.749], [7.815, 3.453, 15.855], [2.99, 6.021, 20.049], [6.702, 0.733, 19.69], [8.553, 6.119, 16.524], [4.327, 7.742, 21.993], [9.908, 9.488, 23.807], [1.53, 0.798, 19.675], [2.305, 3.396, 15.586], [4.331, 5.981, 18.381], [5.683, 9.444, 19.989], [8.735, 4.0, 18.429], [7.354, 0.568, 15.383], [0.893, 4.821, 17.73], [1.673, 4.932, 16.046], [7.12, 5.074, 16.181], [8.997, 10.412, 15.087], [1.498, 1.925, 13.966], [2.787, 7.883, 16.281], [0.396, 2.744, 19.676], [3.964, 9.118, 16.354], [10.24, 0.835, 18.44], [5.615, 5.863, 20.001], [5.911, 5.557, 15.125], [3.127, 6.093, 16.363], [9.336, 2.345, 18.809], [9.281, 9.444, 16.573], [2.644, 5.508, 13.784], [2.814, 7.738, 18.162], [4.308, 4.174, 14.343], [6.996, 1.981, 16.342], [3.428, 4.141, 18.26], [9.518, 3.204, 12.296]]}, "structure_after_r2SCAN": {"cell_angstrom": [10.5, 10.5, 29.0], "elements": "Si Si O O O O Si Si O Si Si Si O O Si O O O O O Si Si Si O Si Si O O Si Si O Si O O O O O Si Si O O O O O O O O O O O Si O Si O O O Si O O O Si O O O O O O O O Si Si O O O O O O O O Hf Hf O Hf Hf O O Hf O O Hf Hf O O O Hf O O O O O O O Hf O O Hf Hf Hf Hf O O Hf Hf O O O Hf Hf O O O O O O Hf O O Hf Hf O O O O Hf O O Hf O O O Hf O Hf O O O O Ge Ge Ge Ca Ge O O O O O O Ge O O O Ca Ge O O", "tags": "0101000101110111110101010110000011101111000110111011010110100001100110101222221122222221122112121212111111122221122122211121221212122111112211111111111111111111111111", "positions_angstrom": [[0.085, 1.847, 6.264], [1.063, 8.162, 9.286], [5.733, 1.923, 8.926], [1.367, 2.466, 11.341], [9.48, 2.924, 5.632], [9.494, 8.159, 6.203], [8.336, 3.964, 6.259], [1.182, 8.999, 12.153], [6.788, 7.422, 5.974], [3.044, 2.359, 11.234], [6.946, 1.784, 9.948], [3.79, 10.247, 12.236], [6.843, 3.628, 5.685], [3.218, 6.366, 11.386], [4.499, 7.335, 11.19], [3.469, 2.792, 12.709], [5.794, 6.593, 11.808], [1.274, 7.492, 12.737], [8.656, 5.58, 6.155], [8.197, 7.222, 12.842], [0.212, 9.227, 6.555], [0.229, 3.653, 11.278], [4.4, 2.756, 8.531], [7.162, 2.059, 13.114], [8.275, 7.118, 6.635], [8.713, 7.305, 9.767], [10.162, 9.484, 12.262], [4.267, 8.167, 5.192], [3.259, 9.254, 5.942], [3.869, 7.798, 8.31], [1.657, 8.867, 5.831], [5.261, 3.991, 5.946], [5.305, 2.454, 16.486], [8.078, 6.005, 10.535], [1.577, 8.994, 10.582], [4.216, 2.88, 5.32], [4.253, 8.742, 11.944], [6.557, 0.61, 12.596], [7.341, 6.153, 11.98], [3.609, 3.152, 9.91], [1.594, 2.156, 5.714], [10.28, 0.24, 6.067], [2.362, 7.375, 8.738], [4.762, 7.762, 9.652], [2.256, 10.06, 12.907], [8.092, 7.309, 8.256], [8.404, 1.509, 9.292], [3.488, 0.786, 11.022], [7.207, 3.156, 10.788], [3.715, 9.208, 7.513], [7.865, 3.277, 12.268], [8.369, 8.568, 10.744], [5.203, 6.975, 5.871], [7.399, 4.733, 12.783], [8.313, 3.641, 7.84], [7.603, 9.933, 12.927], [8.668, 8.766, 12.429], [0.012, 2.103, 7.865], [10.344, 7.156, 9.662], [4.516, 6.73, 7.311], [3.172, 1.799, 5.991], [5.078, 5.465, 5.246], [3.427, 1.845, 7.602], [0.917, 5.034, 11.752], [10.045, 3.689, 9.826], [3.462, 0.288, 5.435], [4.916, 3.97, 7.558], [5.034, 0.346, 13.136], [6.508, 0.635, 10.981], [9.313, 2.744, 8.733], [2.018, 6.046, 12.469], [0.502, 9.185, 8.173], [10.134, 1.053, 14.777], [4.29, 4.208, 22.039], [1.813, 2.452, 23.797], [4.622, 5.957, 23.851], [9.872, 2.45, 23.851], [1.813, 5.955, 23.797], [5.37, 0.506, 18.184], [9.999, 7.524, 15.717], [3.179, 9.454, 22.324], [7.062, 9.456, 23.795], [5.767, 7.703, 23.425], [0.516, 4.2, 23.426], [4.29, 0.705, 22.04], [1.762, 7.705, 21.838], [0.515, 7.701, 23.425], [0.362, 5.785, 15.332], [0.098, 7.583, 17.953], [0.518, 0.701, 23.426], [8.43, 9.453, 22.324], [6.234, 4.923, 17.85], [5.343, 7.661, 18.241], [9.542, 0.702, 22.039], [4.179, 2.21, 18.174], [7.012, 7.701, 21.838], [1.318, 8.336, 15.611], [1.813, 9.453, 23.797], [0.476, 9.368, 19.884], [7.064, 5.956, 23.798], [0.395, 5.916, 20.002], [2.941, 9.45, 20.158], [6.9, 4.208, 19.698], [9.158, 8.758, 14.321], [5.626, 2.584, 19.614], [1.5, 7.628, 19.738], [1.751, 4.246, 19.611], [3.178, 5.957, 22.324], [5.765, 0.704, 23.426], [4.621, 9.454, 23.85], [7.06, 2.453, 23.796], [4.195, 9.41, 18.463], [9.454, 9.311, 18.56], [9.873, 5.951, 23.848], [1.762, 4.204, 21.841], [7.783, 1.468, 17.976], [8.429, 2.451, 22.325], [8.429, 5.952, 22.323], [4.619, 2.457, 23.852], [8.19, 9.78, 20.088], [2.852, 2.398, 20.148], [8.213, 7.68, 18.604], [9.54, 4.2, 22.04], [8.165, 2.315, 20.257], [3.179, 2.456, 22.324], [7.012, 0.703, 21.839], [2.782, 0.692, 18.17], [5.764, 4.205, 23.427], [9.455, 5.915, 18.52], [7.01, 4.205, 21.841], [8.157, 5.844, 20.192], [1.762, 0.706, 21.839], [9.54, 7.703, 22.036], [6.651, 7.604, 19.792], [7.827, 3.426, 15.905], [2.966, 5.997, 20.087], [6.679, 0.696, 19.736], [8.534, 6.091, 16.567], [4.291, 7.706, 22.037], [9.872, 9.451, 23.85], [1.499, 0.768, 19.71], [2.275, 3.367, 15.618], [4.312, 5.938, 18.418], [5.663, 9.401, 20.03], [8.721, 3.971, 18.483], [7.327, 0.529, 15.418], [0.892, 4.804, 17.776], [1.651, 4.903, 16.076], [7.107, 5.041, 16.216], [8.972, 10.382, 15.103], [1.441, 1.925, 13.962], [2.79, 7.843, 16.307], [0.377, 2.716, 19.715], [3.965, 9.08, 16.4], [10.218, 0.802, 18.492], [5.586, 5.808, 20.048], [5.89, 5.496, 15.16], [3.116, 6.053, 16.406], [9.31, 2.313, 18.846], [9.268, 9.433, 16.61], [2.615, 5.463, 13.808], [2.778, 7.714, 18.188], [4.281, 4.14, 14.343], [6.998, 1.954, 16.369], [3.416, 4.102, 18.312], [9.508, 3.194, 12.297]]}, "run_times": ["melt and quench of 2 cells with the learned potential PET-MAD, 64 runs (166 atoms): 2,285 to 4,811 s each on 4 vCPUs (AMD EPYC, Intel Xeon).", "r²SCAN relaxation, 128 runs (166 atoms): 95 to 694 s each on 16 vCPUs (AMD EPYC, Intel Xeon).", "HSE06 single point, 4 runs (166 atoms): 393 to 558 s each on 16 vCPUs (AMD EPYC)."]}